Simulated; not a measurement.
{"formula": "AcAuGa6", "space_group": "P4/mmm", "property": "electric field gradients and quadrupole couplings", "method": {"name": "r²SCAN", "program": "dft", "known_error": "These runs use's own PAW data, which differ from the ground state's."}, "notes": ["The gradients are for atoms at rest. Vzz is the tensor's principal value of largest size. A coupling is the size of eQVzz/h, for the isotope's tabulated quadrupole moment Q (Stone, IAEA, INDC(NDS)-0833, 2021). A site's number counts its element's sites in the structure's order.", "Spin–orbit coupling is left out, which can move the gradients at and beside Au. In our tests it moved some heavy elements' by next to nothing, and Bi's in Bi₂Se₃ by over half.", "We haven't compared a gradient at Ac with measurement, so the known error doesn't cover it."], "caution": "Some of these results are doubtful; see the notes after them.", "structure": {"cell": {"a": 4.568, "c": 7.789}, "sites": [["Ac", "1a", 0, 0, 0], ["Au", "1b", 0, 0, 0.5], ["Ga", "2h", 0.5, 0.5, 0.1592], ["Ga", "4i", 0, 0.5, 0.3263]], "relaxed_in": "r²SCAN", "starting_structure": "a guess, made by putting other elements into another crystal's structure, and relaxing or resizing it with learned potentials"}, "values": {"sites": {"Ac": {"Vzz_1e21_V_per_m2": 4.49, "asymmetry": 0.0}, "Au": {"Vzz_1e21_V_per_m2": 3.24, "asymmetry": 0.0, "Vzz_axis": "along c", "isotope": "197Au", "quadrupole_coupling_size_MHz": 42.9, "highest_NQR_line_MHz": 21.4}, "Ga1": {"Vzz_1e21_V_per_m2": -2.39, "asymmetry": 0.0, "isotope": "69Ga", "quadrupole_coupling_size_MHz": 9.89, "highest_NQR_line_MHz": 4.94}, "Ga2": {"Vzz_1e21_V_per_m2": 4.51, "asymmetry": 0.93, "isotope": "69Ga", "quadrupole_coupling_size_MHz": 18.6, "highest_NQR_line_MHz": 10.6}}}, "ground_state": {"method": "r²SCAN", "program": "dft", "energy_above_hull_meV_per_atom": 0, "magnetic_order": "none"}, "notes_on_the_results": {"notes": ["At Au, a coarser mesh of k-points changes the gradient by 20%.", "By Löwdin's projections in the DFT code, Au's d orbitals hold 9.49 electrons, and dxy + dx²−y² − (dxz + dyz)/2 − dz² is −0.02, with z along the axis of Vzz. These counts move charge from anions to cations, so they compare only between sites with like neighbours, and to about 0.03 electron. A positive imbalance makes Vzz more positive, but uneven p orbitals, which aren't counted, often outweigh it.", "The gradient at Au is less sure than the known error says. Those of linear gold(I) were 11 to 38% too small, and those of square-planar gold(III) up to 1.9 mm/s off, most of all where the measured one is near zero.", "At Ac, Ga1 and Ga2, a coarser mesh of k-points may change the gradient by up to a quarter, or by 0.04 × 10²¹ V/m² where it is small.", "Where the asymmetry is near 1, Vzz's sign and axis say little."]}, "run_times": {"this_property": ["r²SCAN single point with electric field gradients (8 atoms, 2,366 k-points): 85 s on 4 vCPUs (Intel Xeon).", "r²SCAN single point with electric field gradients on a coarser k-mesh as a check (8 atoms, 1,152 k-points): 49 s on 4 vCPUs (Intel Xeon).", "r²SCAN single point (8 atoms, 512 k-points): 44 s on 4 vCPUs (Intel Xeon).", "Together these used 12 vCPU-minutes."]}}